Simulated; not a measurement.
{"formula": "C4H14O6P2Sn", "space_group": "P2_1/c", "property": "spin–orbit splittings at the band edges", "method": {"name": "r²SCAN with spin–orbit coupling", "program": "dft", "known_error": "In our tests on 11 semiconductors with no atom heavier than tellurium, r²SCAN's split-off energies were typically 5% under the measured ones (in Carrier and Wei, arXiv:cond-mat/0403409), while its gaps are usually too narrow, and its spin splittings have had only one test against measurement (Sakano et al., arXiv:1205.3005)."}, "notes": ["The bands, and so the gap, were made self-consistent with spin–orbit coupling, with no atom moved.", "The crystal has an inversion, which with time reversal keeps every level twofold, so no band's spins are split.", "Coordinates of k are in the reciprocal axes of the conventional cell.", "The remaining notes are on the crystal's structure and ground state.", "The gap in r²SCAN+rVV10 is typically 20 to 30% too narrow, by our tests."], "values": {"r²SCAN_gap_without_the_coupling_eV": 6.16, "r²SCAN_gap_with_the_coupling_eV": 6.16, "valence_top_at": "zone-boundary point k = (0, 0.5, 0.5)", "conduction_bottom_at": "near k = (0.43, 0.03, −0.49)", "valence_spin_splitting_meV": 0, "valence_spin_splitting_coefficient_α_eV_Å": 0, "conduction_spin_splitting_meV": 0, "conduction_spin_splitting_coefficient_α_eV_Å": 0}, "structure": {"cell": {"a": 5.157, "b": 16.126, "c": 7.79, "beta": 127.22}, "sites": [["Sn", "2a", 0, 0, 0], ["H", "4e", 0.1258, 0.209, 0.7978], ["H", "4e", 0.1425, 0.6065, 0.0237], ["H", "4e", 0.2829, 0.1904, 0.3112], ["H", "4e", 0.2486, 0.2243, 0.5151], ["H", "4e", 0.255, 0.6489, 0.6775], ["H", "4e", 0.4393, 0.5708, 0.883], ["H", "4e", 0.4399, 0.0823, 0.7866], ["C", "4e", 0.1389, 0.2266, 0.3439], ["C", "4e", 0.3565, 0.5866, 0.7211], ["P", "4e", 0.2527, 0.6046, 0.2384], ["O", "4e", 0.0454, 0.5416, 0.2479], ["O", "4e", 0.1914, 0.6959, 0.2835], ["O", "4e", 0.3831, 0.0942, 0.1109]], "relaxed_in": "r²SCAN+rVV10", "starting_structure": "a measured one from the Crystallography Open Database"}, "ground_state": {"method": "r²SCAN+rVV10", "program": "dft", "energy_above_hull_meV_per_atom": 133, "magnetic_order": "none"}, "notes_on_the_results": {"notes": ["Without the coupling, neither edge is a threefold level that lies clear of the other bands, so no split-off energy is given.", "The remaining notes are on the crystal's structure and ground state.", "Its volume ends 7% smaller than in the measured structure from which it began. The calculation leaves out thermal and zero-point expansion."]}, "run_times": {"this_property": ["r²SCAN single point, 2 runs (54 atoms): 8 s (18 k-points) and 16 s (80 k-points) on 16 vCPUs (AMD EPYC).", "r²SCAN single point with band energies, 3 runs (54 atoms, 18 k-points): from 12 s (bands at 25 k-points) to 18 s (bands at 47 k-points) on 16 vCPUs (AMD EPYC), summing to 48 s.", "r²SCAN+SOC single point with band energies (54 atoms, 18 k-points, with a search for the band edges over many further k-points): 40 s on 16 vCPUs (AMD EPYC).", "Together these used 30 vCPU-minutes."]}}